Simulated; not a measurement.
{"formula": "Ba2Sc2Ge2O", "space_group": "I4/mmm", "property": "plasma frequency and Fermi velocity", "method": {"name": "r²SCAN+rVV10", "program": "The DFT code and BoltzTraP2 26.3.1", "known_error": "In our tests on 28 metals, its plasma frequencies missed the measured ones by 13% in the median and were mostly too high, most of all in the magnets Fe and FeSn, at 1.7 and 2.6 times the measured."}, "caution": "Some of these results are doubtful; see the notes after them.", "values": {"plasma_frequency_eV": null, "rms_fermi_velocity_1e5_m_per_s": null, "resistivity_times_mean_free_path_1e-16_ohm_m2": null}, "structure": {"cell": {"a": 4.438, "c": 17.373}, "sites": [["Ba", "4e", 0, 0, 0.1698], ["Sc", "4c", 0, 0.5, 0], ["Ge", "4e", 0, 0, 0.3914], ["O", "2a", 0, 0, 0]], "relaxed_in": "r²SCAN+rVV10", "starting_structure": "a calculated one from the Alexandria database"}, "ground_state": {"method": "r²SCAN+rVV10", "program": "dft", "energy_above_hull_meV_per_atom": 0, "magnetic_order": "none"}, "notes_on_the_results": {"notes": ["BoltzTraP2 interpolated the bands from 2044 irreducible k-points. The sums over the Fermi surface are at 300 K, without spin–orbit coupling. The plasma frequency is Drude's, unscreened. All electrons are taken to have one mean free path λ, which isn't calculated. Correlations that make electrons heavier are left out. The figures below failed a check, so they are only a guide, and aren't given as values.", "The plasma frequency is 0.30 eV in the ab plane and 0.12 along c, with a root mean square of 0.26. The root-mean-square velocity is 3.43 × 10⁵ m/s. On their own k-mesh, these sums have 0.005 states per eV and atom at the Fermi level.", "The resistivity times λ is 2400 × 10⁻¹⁶ Ω m² in the ab plane and 9500 along c, with a harmonic mean of 3100. A product of over 999 isn't given as a value, since it is only rough, and the k-mesh's noise can make it far too low.", "With under 0.02 states per eV and atom at the Fermi level the sums are unsure, since the k-meshes may miss or misjudge such small pockets of carriers. The valence and conduction bands overlap by next to nothing, if at all, so the number of carriers depends strongly on the temperature.", "A plasma frequency under 0.2 eV may be mostly the k-mesh's noise.", "The remaining notes are on the crystal's structure and ground state.", "The ground state's bands, in r²SCAN+rVV10, touch or overlap only slightly, and that functional can close a real gap."]}, "run_times": {"this_property": ["r²SCAN+rVV10 single point with band energies (7 atoms, 243 k-points, bands at 60 k-points): 14 s on 4 vCPUs (AMD EPYC).", "r²SCAN+rVV10 single point with band energies, 8 runs (7 atoms, 243 k-points): from 8 s (bands at 108 k-points) to 39 s (bands at 2,044 k-points) on 16 vCPUs (AMD EPYC), summing to 2.0 min.", "BoltzTraP2, band interpolation and Boltzmann transport, 5 runs (7 atoms): from 2 s (5 bands, 60 irreducible k-points) to 37 s (6 bands, 2,044 irreducible k-points) on 4 vCPUs (Intel Xeon), summing to 50 s.", "Together these used 37 vCPU-minutes."]}}